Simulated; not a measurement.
{"formula": "CsYHgSe3", "space_group": "Cmcm", "property": "the band gap in LAK, TASK, mTASK or HLE17, semilocal stand-ins for a hybrid", "method": {"name": "a meta-GGA made for gaps, starting from the crystal as relaxed in r²SCAN+rVV10", "program": "VASP 6.6.1", "settings": {"functional": "HLE17"}, "run_in": "HLE17", "in_general": "Each meta-GGA is self-consistent on the ground state's structure and magnetic order, without spin–orbit coupling. In our tests against measured gaps, mean errors for s–p semiconductors and wide-gap insulators were: TASK +0.1 and −0.5 eV, mTASK +0.4 and +0.5, LAK −0.2 and −2.4, HLE17 −0.3 and −1.7, and r²SCAN −0.6 and −2.5. All were low for oxides with empty d shells, and TASK averaged −0.7 in oxides and fluorides. VASP gives the levels, and our own scripts find the band edges. Any check in GPAW calls Libxc through a wrapper of our own for LAK and HLE17, and makes some of its PAW files afresh.", "caveats": ["HLE17's authors scaled its exchange and correlation empirically, partly to match semiconductors' measured band gaps, and this crystal may have been among those used."]}, "values": {"band_gap_in_HLE17_in_eV": 2.07, "excess_of_the_least_direct_gap_over_the_band_gap_in_HLE17_in_eV": 0}, "structure": {"cell": {"a": 4.237, "b": 15.836, "c": 11.044}, "sites": [["Cs", "4c", 0, 0.2563, 0.25], ["Y", "4a", 0, 0, 0], ["Hg", "4c", 0, 0.549, 0.25], ["Se", "4c", 0, 0.9401, 0.25], ["Se", "8f", 0, 0.3777, 0.5401]], "relaxed_in": "r²SCAN+rVV10", "starting_structure": "a measured one from the Crystallography Open Database"}, "notes_on_the_results": {"notes": ["Band gap in HLE17, by VASP, on the structure that r²SCAN+rVV10 gave: 2.07 eV, direct, at Γ.", "Band gap in r²SCAN+rVV10 itself, by our DFT code in the ground state: 1.84 eV, direct, at Γ."]}, "run_times": {"this_calculation": ["VASP, HLE17 ground state and band-edge search (12 atoms, 24 k-points): 7.5 min on 16 vCPUs (AMD EPYC)."]}}